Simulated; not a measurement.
{"formula": "MgHg(SO4)2", "space_group": "C2/m", "property": "relaxed structure and formation energy", "method": {"name": "r²SCAN", "program": "dft", "known_error": "On oxides and halides in our tests, it missed measured formation enthalpies by 0.07 eV per atom and volumes by 1% on average. Its competing phases and elements may have used any of our builds. Put on one zero, their energies agreed within 0.13 meV per atom in nine of ten, but about one magnetic run in fifty ended in another state."}, "notes": ["A learned potential took the relaxation's first steps, and DFT finished it. No distortion of lower symmetry was looked for, except any that an order of spins or orbitals brings, so the crystal may be unstable against one.", "The values with spin–orbit coupling rest on a further run, with no atom moved. All the others leave it out.", "The hull is built from a list of measured and predicted phases of these elements, in the same method. Most of those were relaxed by a learned potential and then loosely by DFT, which in a few left the potential's cell as it was.", "A label such as O1 counts that element's sites, in the structure's order.", "Through its 6 O, Mg shares edges with 2 Hg, and corners with 6 S. Through its 6 O, Hg shares edges with 2 Mg, and corners with 6 S. Through its 4 O, S shares corners with 3 Mg and 3 Hg.", "Our list of phases has no other structure of this formula, so none was compared.", "The gap in r²SCAN is typically 20 to 30% too narrow, by our tests."], "structure": {"cell": {"a": 8.257, "b": 5.309, "c": 7.177, "beta": 96.14}, "sites": [["Mg", "2a", 0, 0, 0], ["Hg", "2c", 0, 0, 0.5], ["S", "4i", 0.3379, 0, 0.7768], ["O", "4i", 0.2247, 0, 0.918], ["O", "4i", 0.252, 0, 0.5808], ["O", "8j", 0.0583, 0.2723, 0.2071]], "relaxed_in": "r²SCAN", "before_relaxation": {"source": "a guess, made by putting other elements into another crystal's structure, and relaxing or resizing it with learned potentials", "space_group": "C2/m", "cell": {"a": 8.275, "b": 5.307, "c": 7.227, "beta": 96.49}, "sites": [["Mg", "2a", 0, 0, 0], ["Hg", "2c", 0, 0, 0.5], ["S", "4i", 0.3365, 0, 0.7785], ["O", "4i", 0.2234, 0, 0.918], ["O", "4i", 0.2501, 0, 0.5829], ["O", "8j", 0.06, 0.2722, 0.205]]}}, "values": {"formation_energy_eV_per_atom": -1.636, "energy_above_hull_meV_per_atom": 0, "cohesive_energy_eV_per_atom": 4.2, "band_gap_eV": 3.29, "gap_is_direct": false, "least_direct_gap_eV": 3.49, "density_g_per_cm3": 4.43, "volume_Å3_per_atom": 13.03, "magnetic_order": "none", "formation_energy_with_spin_orbit_eV_per_atom": -1.632, "band_gap_with_spin_orbit_eV": 3.29, "least_direct_gap_with_spin_orbit_eV": 3.5, "dimensions_of_bonding": 3, "is_polar": false, "nearest_neighbours_Å": {"S–O": 1.45, "Mg–O": 2.01, "Hg–O": 2.1}, "neighbours": {"Mg": "6 O (2 at 2.01 and 4 at 2.09 Å) [MgO₆ octahedron, angles 87 to 93°]", "Hg": "6 O (2 at 2.10 and 4 at 2.64 Å, the nearest two 180° apart)", "S": "4 O (1 at 1.45, 2 at 1.48 and 1 at 1.51 Å)", "O1": "1 S at 1.45 Å and 1 Mg at 2.01 Å", "O2": "1 S at 1.51 Å and 1 Hg at 2.10 Å (S–O–Hg 128°)", "O3": "1 S at 1.48 Å, 1 Mg at 2.09 Å and 1 Hg at 2.64 Å"}, "shortest_distances_of_other_pairs_Å": {"Mg–Hg": 3.59}, "lowest_mixture_of_other_formulas": [{"formula": "HgSO4", "space_group": "Pmn2_1", "share_of_atoms": 0.5, "formation_energy_eV_per_atom": -1.135, "structure_is_from": "the Materials Project"}, {"formula": "MgSO4", "space_group": "Cmcm", "share_of_atoms": 0.5, "formation_energy_eV_per_atom": -2.123, "structure_is_from": "the Materials Project"}], "energy_above_that_mixture_meV_per_atom": -7}, "notes_on_the_results": {"notes": ["The formation energy is relative to hcp Mg, solid Hg, orthorhombic S₈ and O₂ molecules.", "The relaxed crystal is itself among the listed phases, one built by analogy with a form of PbMgS₂O₈.", "No moments survive from a start with parallel spins.", "The band gap is indirect, from the zone-boundary point k = (1, 0, 0) to Γ. The least direct gap lies at Γ. Here k is in the reciprocal axes of the conventional cell."]}, "run_times": {"relaxation_and_ground_state": ["The learned potential PET-MAD, first guess at the structure, which DFT may not use (12 atoms): 12 s on 4 vCPUs (AMD EPYC).", "r²SCAN single point, 3 runs (12 atoms): from 12 s (48 k-points) to 23 s (288 k-points) on 4 vCPUs (Intel Xeon), summing to 49 s.", "r²SCAN relaxation (12 atoms, 64 k-points, 8 steps): 21 s on 4 vCPUs (Intel Xeon).", "r²SCAN single point with band energies (12 atoms, 64 k-points, bands at 129 k-points): 5 s on 16 vCPUs (AMD EPYC).", "r²SCAN single point with band energies (12 atoms, 64 k-points, bands at 10 k-points): 9 s on 4 vCPUs (Intel Xeon).", "r²SCAN+SOC single point with band energies (12 atoms, 48 k-points, bands at 11 k-points): 6 s on 16 vCPUs (AMD EPYC).", "Together these used 9.0 vCPU-minutes."]}}